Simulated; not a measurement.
{"title": "Co-reactant's ligand exchange, on α-cristobalite SiO₂(101) with 4.9 single silanols per nm²: first GaEt₃ binds at O–H and loses Et as C₂H₆; and in this step H₂S replaces the grafted group's Et with SH, releasing C₂H₆", "sort": "co-reactant's ligand exchange", "process": "Steps of this sort occur in a co-reactant's half-cycle of atomic layer deposition. These molecules and this surface are one of many combinations that were calculated for comparison, and need not be a working process.", "equation": "O–GaEt₂* + H₂S → O–GaEt(SH)* + C₂H₆", "notation": "A star marks what is bound to the surface. The atoms before a grafted atom count the surface's hydrogens that its ligands have taken, and it may be bonded to more. Et is ethyl.", "surface": "α-cristobalite SiO₂(101) with 4.9 single silanols per nm², carrying the product of O–H* + GaEt₃ → O–GaEt₂* + C₂H₆. Its Ga atom is bonded to one O and one OH of the face's own", "molecules": ["GaEt₃, triethylgallium (TEGa)", "H₂S, hydrogen sulfide", "C₂H₆, ethane"], "series": [{"series": "on α-cristobalite SiO₂(101) with 4.9 single silanols per nm²: first MEt₃ binds at O–H and loses Et as C₂H₆; and in this step H₂S replaces the grafted group's Et with SH, releasing C₂H₆", "what_changes": "the central atom M", "here": "Ga"}, {"series": "on α-cristobalite SiO₂(101) with 4.9 single silanols per nm²: first GaL₃ binds at O–H and loses L as HL; and in this step H₂S replaces the grafted group's L with SH, releasing HL", "what_changes": "the ligand L", "here": "Et"}, {"series": "on α-cristobalite SiO₂(101) with 4.9 single silanols per nm²: first GaEt₃ binds at O–H and loses Et as C₂H₆; and in this step HY replaces the grafted group's Et with Y, releasing C₂H₆", "what_changes": "the molecule HY", "here": "H₂S"}], "method": {"slab": "The slab was cut from the bulk crystal, with two sheets of tetrahedra. Its lowest layers are held at the bulk's places, and their cut bonds are capped with H. Its top was annealed with the learned potential PET-MAD-S 1.6, and r²SCAN+rVV10 then chose among several forms. The cell has r²SCAN+rVV10's own lattice constants. For this record DFT relaxed all but the 40 held atoms of the slab's 126 (GaSi₃₂C₄H₂₅O₆₄), in a periodic cell of 12.86 by 12.86 Å at 99° (1.63 nm²) that is 25 Å high. Any DFT that went into making the slab beforehand, as for its lattice constants, was done in our DFT code, another plane-wave PAW code.", "dft": "Plane-wave PAW DFT in VASP 6.6.1, with a cutoff of 500 eV, the Γ point alone, Gaussian smearing of 0.01 eV and a dipole correction. Each gas is one molecule in a box, at the same cutoff. The PAW datasets are VASP's C_GW_new, Ga_d, H_GW, O_GW_new, S_h and Si, whose projectors are applied in real space on slabs. Structures were converged on r²SCAN+rVV10's own forces, to 0.03 eV/Å unless a doubt says otherwise, by our optimiser, in which a learned potential only chooses the next point. Each energy is then a single point from a fresh start, with its total moment held at a whole number. Where a closed shell on a slab had orbitals that polarise easily, or a narrow gap, a start with opposed moments was tried too, and a triplet if that won, if the gap was narrow or, in r²SCAN+rVV10, if one atom had filled and empty levels close together. A molecule with a small gap was tried at other total moments. Other methods began from r²SCAN+rVV10's moments, and on a slab kept an open shell's total. The lowest state is given, and that search can miss a lower one. The values in HSE06-D3(BJ), rev-vdW-DF2 and RPBE are such single points on r²SCAN+rVV10's structures, and not those methods' own minima or saddles. RPBE has no dispersion term, so can put a state that dispersion binds, as it does a large adsorbed molecule, far too high. Short launches in RPBE start each run, seed its spins, and print the charges of r²SCAN+rVV10's orbitals, which they then hold still. Their energies and forces, of which VASP can warn, aren't used.", "search": "Paths were searched with the potential PET-MAD (PET-MAD-S 1.6, learned from r²SCAN without spin), with D3(BJ) added. From 6 choices of reacting atoms it relaxed 217 poses with the bonds half made, tried to climb from 32 of them to saddles, and drove the bonds from 20 other starts, and found 38 paths, repeats included. The choices were of these sorts: at the grafted Ga, with the molecule's hydrogen going straight to the Et; at the grafted Ga, with the molecule's proton passed on by an OH bonded to one Si; at the grafted Ga, with the molecule's proton passed on by an OH bonded to one Ga and one Si. A second learned potential made 177 further searches for saddles and relaxed 200 poses of the adsorbed gas. The path that is given began as the second potential's proposal. 10 of the lowest paths were then tried in DFT. The record gives one that runs downhill from the gas if there is one, and otherwise the lowest, preferring those without side reactions. Each saddle has a negative curvature in DFT, and was followed down on both sides. A lower path, or another reaction altogether, may exist. Any barrier between the gas and the path's start wasn't searched for in DFT.", "clusters": "A value “on a cluster” is the slab's in HSE06-D3(BJ), plus the named method's less HSE06-D3(BJ)'s on C3H19GaO3SSi2, which is cut from each structure around the reacting atoms, with H on its 8 cut bonds. A gas is its own cluster. Those runs are PySCF's, all-electron and scalar-relativistic (X2C), with density fitting and no counterpoise correction. The functionals are in x2c-TZVPPall with added diffuse functions, and the VV10 and rVV10 terms are evaluated on densities that were converged without them. CCSD(T) is on restricted Hartree–Fock orbitals in x2c-TZVPPall, with a frozen core, and without the empty natural orbitals that MP2 and HSE06 hardly fill. MP2 adds those orbitals and the step to x2c-QZVPPall with diffuse functions, without extrapolating. Whatever the cluster leaves out, such as most of a molecule's binding by dispersion, stays the hybrid's. As a test of the cut, the change from r²SCAN+rVV10 to HSE06-D3(BJ) in the barrier differs by 0.01 eV between cluster and slab, or 1% of that value. In six other cases, ωB97M-V's values on a cluster lay a mean 0.07 eV (6%) from its values on the whole slab in our DFT code, mostly binding more, and 0.19 eV (25%) for one adsorption.", "zero_point_terms": "They are harmonic, from the vibrations of 20 atoms at and around the reacting bonds, with all the others held. Each is for r²SCAN+rVV10's own states, and needn't suit a method whose value is between others. DFT's are from central differences of 0.03 Å, which soften the turning of an X–H, so that a free H₂'s or HF's reads up to about 200i cm⁻¹. "}, "known_errors": ["This sort of step missed our check against measurements. Against 4 measured apparent activation energies, of silanes with silica's OH and of water with Al–CH₃, with zero-point terms added, r²SCAN+rVV10 was off by 0.27 eV on average (31% of their mean size), and too low in 2. On the same structures the error was 0.26 eV (30%) in HSE06-D3(BJ), 0.28 eV (33%) in rev-vdW-DF2, 0.48 eV (56%) in RPBE. Of 5 differences over 0.3 eV between those cases, r²SCAN+rVV10 had the right sign in 3, and was off by 0.45 eV (55%) on average. One reference was measured in supercritical CO₂, and one is our slope through two measured rates. No barrier of a metal precursor, or on a nitride, was checked. As a rough test of energies, one molecule's ligand exchanges in r²SCAN+rVV10 released this share of a whole cycle's measured heat, which includes the film's condensation: 72% for Al₂O₃. These checks, and any counts of repeated searches, are from calculations in our DFT code, another code. On our DFT code's structures for 81 cases, VASP's barriers and energies differed from that code's by a mean 0.016 eV in r²SCAN+rVV10 (1.4% of their mean size), by 0.009 eV or less in HSE06-D3(BJ) and RPBE (under 1%), and by 0.031 eV in rev-vdW-DF2 (3%). In the 38 quickest of 64 cases that were repeated whole, r²SCAN+rVV10's values differed by a median 0.013 eV (1%). But three of those searches ended with another path or site, and had values up to fourfold, or 1.5 eV, apart.", "In 97 random steps of this kind, searched with one potential, a second search with twice the tries found a path more than 0.1 eV lower, or one with no barrier, in 16, where barriers averaged 0.9 eV. Three slower ones hadn't ended, and neither search can find a mechanism that wasn't among its routes.", "In our DFT code, a finer k-mesh moved barriers and reaction energies by under 0.01 eV on average (under 1%), and by 0.17 eV at most.", "Energies are electronic ones, extrapolated to no smearing, with no zero-point, thermal or entropy terms and no spin–orbit coupling. They hold for this slab and coverage, and the slab's size wasn't varied for this case."], "reacting_bonds": {"site_and_mechanism": "at the grafted Ga, with the molecule's proton passed on by an OH bonded to one Si", "bonds_to_form": ["Ga112–S127", "H128–O105", "H109–C121"], "bonds_to_break": ["S127–H128", "O105–H109", "Ga112–C121"]}, "outcome": "One saddle was found on the path.", "values": [{"quantity": "barrier", "definition": "The energy of the saddle less that of the adsorbed complex. The path itself starts 0.17 eV above the latter, and no barrier between those two was calculated.", "eV": {"r²SCAN+rVV10": 1.02, "CCSD(T) on a cluster": 1.29, "HSE06-D3(BJ)": 1.03, "rev-vdW-DF2": 1.07, "RPBE": 1.09, "ωB97M-V on a cluster": 1.24}, "agreement": "The slab's 3 methods with dispersion span 0.05 eV, or 5% of r²SCAN+rVV10's value.", "zero_point_term_to_add_eV": {"r²SCAN+rVV10": -0.05}}, {"quantity": "saddle's energy from the gas", "definition": "The energy of the saddle less that of the reactants apart. It's negative where the saddle lies below the gas's level.", "eV": {"r²SCAN+rVV10": 0.55, "CCSD(T) on a cluster": 0.85, "HSE06-D3(BJ)": 0.56, "rev-vdW-DF2": 0.64, "RPBE": 1.06, "ωB97M-V on a cluster": 0.8}, "agreement": "The slab's 3 methods with dispersion agree on the sign, and span 0.09 eV, or 16% of r²SCAN+rVV10's value. RPBE, without dispersion, has the same sign as r²SCAN+rVV10.", "zero_point_term_to_add_eV": {"r²SCAN+rVV10": 0.01}}, {"quantity": "reverse barrier", "definition": "The energy of the saddle less that of the path's end.", "eV": {"r²SCAN+rVV10": 1.65, "CCSD(T) on a cluster": 1.92, "HSE06-D3(BJ)": 1.73, "rev-vdW-DF2": 1.64, "RPBE": 2.06, "ωB97M-V on a cluster": 1.88}, "agreement": "The slab's 3 methods with dispersion span 0.09 eV, or 5% of r²SCAN+rVV10's value.", "zero_point_term_to_add_eV": {"r²SCAN+rVV10": -0.09}}, {"quantity": "adsorption energy", "definition": "The energy of the adsorbed complex less that of the reactants apart. It's negative where the gas binds, before it reacts. Only places near the reacting sites were searched.", "eV": {"r²SCAN+rVV10": -0.46, "CCSD(T) on a cluster": -0.44, "HSE06-D3(BJ)": -0.48, "rev-vdW-DF2": -0.43, "RPBE": -0.03, "ωB97M-V on a cluster": -0.44}, "agreement": "The slab's 3 methods with dispersion agree on the sign, and span 0.05 eV, or 11% of r²SCAN+rVV10's value.", "zero_point_term_to_add_eV": {"r²SCAN+rVV10": 0.06}}, {"quantity": "reaction energy", "definition": "The energy of the products apart less that of the reactants apart. It's negative where the step releases energy. The surface after was relaxed from this path's end, and may not be in its lowest form.", "eV": {"r²SCAN+rVV10": -0.72, "CCSD(T) on a cluster": -0.75, "HSE06-D3(BJ)": -0.86, "rev-vdW-DF2": -0.71, "RPBE": -1.26, "ωB97M-V on a cluster": -0.73}, "agreement": "The slab's 3 methods with dispersion agree on the sign, and span 0.15 eV, or 21% of r²SCAN+rVV10's value. RPBE, without dispersion, has the same sign as r²SCAN+rVV10.", "zero_point_term_to_add_eV": {"r²SCAN+rVV10": 0.07}}, {"quantity": "reaction energy to the lowest product found", "definition": "The same equation's energy, to the lowest product of a separate search over sites and conformers, which a learned potential proposed and DFT relaxed. No path to that product was calculated. This case's series take this value. Its route or site, before it relaxed: at the grafted Ga, with the molecule's proton passed on by an OH bonded to one Si. In it O97 is bonded to H128 and Si73; Ga112 is bonded to O98, C121, O104 and S127; S127 is bonded to H129 and Ga112; H128 is bonded to O97.", "eV": {"r²SCAN+rVV10": -1.27, "HSE06-D3(BJ)": -1.28, "rev-vdW-DF2": -1.18, "RPBE": -1.34}, "agreement": "The slab's 3 methods with dispersion agree on the sign, and span 0.10 eV, or 8% of r²SCAN+rVV10's value. RPBE, without dispersion, has the same sign as r²SCAN+rVV10."}, {"quantity": "reaction energy before anything leaves", "definition": "The energy of the path's end less that of the reactants apart.", "eV": {"r²SCAN+rVV10": -1.09, "CCSD(T) on a cluster": -1.07, "HSE06-D3(BJ)": -1.18, "rev-vdW-DF2": -1.0, "RPBE": -1.0, "ωB97M-V on a cluster": -1.08}, "agreement": "The slab's 3 methods with dispersion agree on the sign, and span 0.18 eV, or 17% of r²SCAN+rVV10's value. RPBE, without dispersion, has the same sign as r²SCAN+rVV10.", "zero_point_term_to_add_eV": {"r²SCAN+rVV10": 0.1}}, {"quantity": "desorption energy of what leaves", "definition": "The energy of the products apart less that of the path's end. It includes the surface's relaxation afterwards, and no barrier to it was searched for.", "eV": {"r²SCAN+rVV10": 0.37, "CCSD(T) on a cluster": 0.32, "HSE06-D3(BJ)": 0.32, "rev-vdW-DF2": 0.29, "RPBE": -0.26, "ωB97M-V on a cluster": 0.35}, "agreement": "The slab's 3 methods with dispersion agree on the sign, and span 0.08 eV, or 22% of r²SCAN+rVV10's value. RPBE, without dispersion, has the opposite sign to r²SCAN+rVV10.", "zero_point_term_to_add_eV": {"r²SCAN+rVV10": -0.03}}], "rate_constants": {"about": "log₁₀ of rates in s⁻¹ over one saddle at one site, by harmonic transition-state theory. Each takes its method's energies, and r²SCAN+rVV10's quantum vibrations of the atoms that the zero-point terms cover, with those under 50 cm⁻¹ raised to that. The spread is that of the methods with dispersion. It isn't the whole error, since tunnelling, other paths, anharmonic motion and the other atoms' entropy are left out. None is given where a barrier is too low for the theory, or from a molecule that the method binds by under 3kT. They haven't been checked against measurements, and aren't rates of growth or etching.", "tables": [{"of": "From the gas over the saddle. It's for a free site and an ideal gas at 1 Torr, and holds while adsorbed molecules mostly desorb again. None is given where they would mostly fill the site.", "rates": [{"celsius": 100, "log10_per_second": {"r²SCAN+rVV10": -6.2, "CCSD(T) on a cluster": -10.2, "HSE06-D3(BJ)": -6.2, "rev-vdW-DF2": -7.3, "RPBE": -13.0, "ωB97M-V on a cluster": -9.5}, "spread_in_decades": 4.0}, {"celsius": 200, "log10_per_second": {"r²SCAN+rVV10": -4.6, "CCSD(T) on a cluster": -7.8, "HSE06-D3(BJ)": -4.7, "rev-vdW-DF2": -5.5, "RPBE": -10.0, "ωB97M-V on a cluster": -7.2}, "spread_in_decades": 3.2}, {"celsius": 300, "log10_per_second": {"r²SCAN+rVV10": -3.6, "CCSD(T) on a cluster": -6.2, "HSE06-D3(BJ)": -3.6, "rev-vdW-DF2": -4.3, "RPBE": -8.0, "ωB97M-V on a cluster": -5.7}, "spread_in_decades": 2.6}, {"celsius": 400, "log10_per_second": {"r²SCAN+rVV10": -2.8, "CCSD(T) on a cluster": -5.0, "HSE06-D3(BJ)": -2.8, "rev-vdW-DF2": -3.5, "RPBE": -6.6, "ωB97M-V on a cluster": -4.7}, "spread_in_decades": 2.2}]}, {"of": "From the adsorbed complex over the saddle. The molecule can desorb instead, so this doesn't rank gases by how readily they react.", "rates": [{"celsius": 100, "log10_per_second": {"r²SCAN+rVV10": -1.6, "CCSD(T) on a cluster": -5.4, "HSE06-D3(BJ)": -1.9, "rev-vdW-DF2": -2.4, "RPBE": null, "ωB97M-V on a cluster": -4.7}, "spread_in_decades": 3.8}, {"celsius": 200, "log10_per_second": {"r²SCAN+rVV10": 1.0, "CCSD(T) on a cluster": -1.9, "HSE06-D3(BJ)": 0.9, "rev-vdW-DF2": 0.5, "RPBE": null, "ωB97M-V on a cluster": -1.4}, "spread_in_decades": 2.9}, {"celsius": 300, "log10_per_second": {"r²SCAN+rVV10": 2.8, "CCSD(T) on a cluster": 0.4, "HSE06-D3(BJ)": 2.6, "rev-vdW-DF2": 2.3, "RPBE": null, "ωB97M-V on a cluster": 0.8}, "spread_in_decades": 2.4}, {"celsius": 400, "log10_per_second": {"r²SCAN+rVV10": 4.0, "CCSD(T) on a cluster": 2.0, "HSE06-D3(BJ)": 3.9, "rev-vdW-DF2": 3.6, "RPBE": null, "ωB97M-V on a cluster": 2.3}, "spread_in_decades": 2.0}]}, {"of": "Backwards from the path's end over the saddle. The molecule can desorb instead, so this doesn't rank gases by how readily they react.", "rates": [{"celsius": 100, "log10_per_second": {"r²SCAN+rVV10": -10.5, "CCSD(T) on a cluster": -14.2, "HSE06-D3(BJ)": -11.7, "rev-vdW-DF2": -10.5, "RPBE": null, "ωB97M-V on a cluster": -13.6}, "spread_in_decades": 3.7}, {"celsius": 200, "log10_per_second": {"r²SCAN+rVV10": -6.2, "CCSD(T) on a cluster": -9.1, "HSE06-D3(BJ)": -7.2, "rev-vdW-DF2": -6.2, "RPBE": null, "ωB97M-V on a cluster": -8.7}, "spread_in_decades": 2.9}, {"celsius": 300, "log10_per_second": {"r²SCAN+rVV10": -3.5, "CCSD(T) on a cluster": -5.9, "HSE06-D3(BJ)": -4.2, "rev-vdW-DF2": -3.4, "RPBE": null, "ωB97M-V on a cluster": -5.5}, "spread_in_decades": 2.5}, {"celsius": 400, "log10_per_second": {"r²SCAN+rVV10": -1.5, "CCSD(T) on a cluster": -3.5, "HSE06-D3(BJ)": -2.2, "rev-vdW-DF2": -1.5, "RPBE": null, "ωB97M-V on a cluster": -3.2}, "spread_in_decades": 2.0}]}]}, "notes": ["HSE06-D3(BJ)'s exact exchange is on VASP's coarser grid (PRECFOCK = Fast). "], "states": {"about": "All of these are r²SCAN+rVV10's, unless a key names another method. An atom's number is its place in the cell, and a bonded neighbour is any atom within about 1.3 times the sum of the covalent radii, which at a saddle can be a mere contact. Energies count from the surface before the step, with any arriving gas far away. An imaginary wavenumber is from DFT's curvature along a direction that the optimiser's model gave, so its size is roughly a lower limit. Stiff vibrations are the harmonic ones above 1300 cm⁻¹, of the atoms around the reacting bonds alone. A slab's gap and edges are those of the whole thin slab at its k-points, surface states and underside included, so they aren't the material's own. Where a molecule has no bound empty level, its LUMO is a state of its box. The dipole is the whole cell's, and is positive where its positive end is on top. Bader's charges are from VASP's smooth valence density, in basins that critic2 found, and in tests lay up to 0.23 e from those of our DFT code (about 6% of Si's, and 10% of H's). ", "in_order": [{"state": "the surface before the step", "is": "a minimum", "lengths_Å": {"H109–C121": 2.82, "O105–H109": 0.97, "Ga112–C121": 1.96}, "bonded_neighbours_Å": {"O105": "H109 0.97, Si82 1.63", "H109": "O105 0.97", "Ga112": "O98 1.90, O104 2.25, C114 1.96, C121 1.96", "C121": "H125 1.10, H126 1.10, C120 1.53, Ga112 1.96"}, "bader_charges_e": {"O105": -1.5, "H109": 0.69, "Ga112": 1.44, "C121": -0.35}, "gap_eV": {"r²SCAN+rVV10": 4.67, "HSE06-D3(BJ)": 5.45}, "band_edges_from_the_vacuum_eV": {"r²SCAN+rVV10": {"highest_filled": -6.14, "lowest_empty": -1.47}, "HSE06-D3(BJ)": {"highest_filled": -6.72, "lowest_empty": -1.28}}, "dipole_e_Å": 0.04}, {"state": "the arriving gas", "is": "a molecule of H₂S", "lengths_Å": {"S127–H128": 1.34}, "stiff_vibrations_per_cm": [2692, 2705], "bonded_neighbours_Å": {"S127": "H128 1.34, H129 1.34", "H128": "S127 1.34"}, "bader_charges_e": {"S127": 0.12, "H128": -0.06}, "homo_lumo_gap_eV": {"r²SCAN+rVV10": 6.15, "HSE06-D3(BJ)": 6.45}}, {"state": "the adsorbed complex", "is": "a minimum off the path, the lowest that was found with the gas whole, which may lie at another site", "energy_eV": -0.46, "lengths_Å": {"S127–H128": 1.35, "S127–H103": 2.32, "H128–O98": 2.1}, "bonded_neighbours_Å": {"O98": "Si74 1.60, Ga112 1.91", "H103": "O100 0.98", "S127": "H129 1.34, H128 1.35", "H128": "S127 1.35"}, "bader_charges_e": {"O98": -1.51, "H103": 0.66, "S127": 0.03, "H128": 0.03, "sum over the atoms from the gas": 0.03}, "gap_eV": {"r²SCAN+rVV10": 4.71, "HSE06-D3(BJ)": 5.47}, "dipole_e_Å": 0.03}, {"state": "the path's start", "is": "a minimum", "energy_eV": -0.29, "lengths_Å": {"Ga112–S127": 2.66, "H128–O105": 2.03, "H109–C121": 3.54, "S127–H128": 1.36, "O105–H109": 0.97, "Ga112–C121": 1.97}, "other_bonds_since_the_reactants": "O104–Ga112 parted"}, {"state": "the saddle", "is": "a saddle", "energy_eV": 0.55, "lengths_Å": {"Ga112–S127": 2.41, "H128–O105": 1.07, "H109–C121": 1.7, "S127–H128": 1.88, "O105–H109": 1.08, "Ga112–C121": 2.09}, "angles_deg": {"H128–S127–Ga112": 78, "C121–Ga112–S127": 108, "S127–H128–O105": 155, "H109–O105–H128": 98, "O105–H109–C121": 166, "Ga112–C121–H109": 74}, "imaginary_wavenumber_per_cm": 295, "bonded_neighbours_Å": {"O105": "H128 1.07, H109 1.08, Si82 1.69", "H109": "O105 1.08", "Ga112": "O98 1.85, C114 1.96, C121 2.09, S127 2.41", "C121": "H126 1.10, H125 1.10, C120 1.55, Ga112 2.09", "S127": "H129 1.34, Ga112 2.41", "H128": "O105 1.07"}, "bader_charges_e": {"O105": -1.45, "H109": 0.61, "Ga112": 1.45, "C121": -0.49, "S127": -0.45, "H128": 0.61}, "gap_eV": {"r²SCAN+rVV10": 4.85, "HSE06-D3(BJ)": 5.56}, "dipole_e_Å": 0.18, "other_bonds_since_the_reactants": "O104–Ga112 parted"}, {"state": "the path's end", "is": "a minimum", "energy_eV": -1.09, "lengths_Å": {"Ga112–S127": 2.22, "H128–O105": 0.97, "H109–C121": 1.09, "S127–H128": 2.55, "O105–H109": 2.79, "Ga112–C121": 3.01}, "bonded_neighbours_Å": {"O105": "H128 0.97, Si82 1.62", "H109": "C121 1.09", "Ga112": "O98 1.79, C114 1.94, S127 2.22", "C121": "H125 1.09, H109 1.09, H126 1.10, C120 1.52", "S127": "H129 1.34, Ga112 2.22", "H128": "O105 0.97"}, "bader_charges_e": {"O105": -1.49, "H109": 0.01, "Ga112": 1.44, "C121": 0.06, "S127": -0.43, "H128": 0.67}, "gap_eV": {"r²SCAN+rVV10": 5.75, "HSE06-D3(BJ)": 6.44}, "dipole_e_Å": 0.55, "other_bonds_since_the_reactants": "O104–Ga112 parted"}, {"state": "the surface after the step", "is": "a minimum", "lengths_Å": {"Ga112–S127": 2.21, "H128–O105": 0.96, "S127–H128": 2.59}, "stiff_vibrations_per_cm": [1434, 2684, 3020, 3072, 3752, 3753], "bonded_neighbours_Å": {"O105": "H128 0.96, Si82 1.61", "Ga112": "O98 1.78, C114 1.94, S127 2.21", "S127": "H129 1.34, Ga112 2.21", "H128": "O105 0.96"}, "bader_charges_e": {"O105": -1.48, "Ga112": 1.42, "S127": -0.42, "H128": 0.66}, "gap_eV": {"r²SCAN+rVV10": 5.68, "HSE06-D3(BJ)": 6.44}, "band_edges_from_the_vacuum_eV": {"r²SCAN+rVV10": {"highest_filled": -7.05, "lowest_empty": -1.37}, "HSE06-D3(BJ)": {"highest_filled": -7.62, "lowest_empty": -1.19}}, "dipole_e_Å": 0.55, "other_bonds_since_the_reactants": "O104–Ga112 parted"}, {"state": "the leaving gas", "is": "a molecule of C₂H₆", "lengths_Å": {"H109–C121": 1.09}, "bonded_neighbours_Å": {"H109": "C121 1.09", "C121": "H126 1.09, H125 1.09, H109 1.09, C120 1.52"}, "bader_charges_e": {"H109": -0.06, "C121": 0.15}, "homo_lumo_gap_eV": {"r²SCAN+rVV10": 8.33, "HSE06-D3(BJ)": 8.75}}]}, "structures": {"about": "Positions in Å of the reacting groups and the atoms that hold them, with the vacuum along +z. The slab is periodic in its plane, so two bonded atoms may be printed a cell apart. The minima and saddles are r²SCAN+rVV10's.", "the path's start": "Si82 3.41 2.73 12.78; O98 3.44 -1.37 13.82; O105 3.19 2.07 14.26; H109 3.95 1.59 14.61; Ga112 3.18 -1.99 15.55; C114 2.33 -3.76 15.62; C120 4.89 0.26 16.42; C121 4.51 -1.18 16.75; H122 5.72 0.63 17.04; H123 5.23 0.33 15.38; H124 4.05 0.95 16.58; H125 4.16 -1.26 17.79; H126 5.40 -1.82 16.68; S127 1.19 -0.23 15.72; H128 1.93 0.69 15.04; H129 1.46 0.32 16.92", "the saddle": "Si82 3.40 2.70 12.72; O98 3.44 -1.22 13.75; O105 3.25 2.06 14.27; H109 3.99 1.46 14.78; Ga112 3.63 -0.69 15.51; C114 3.85 -2.21 16.73; C120 5.88 1.97 15.38; C121 5.06 0.77 15.91; H122 6.81 2.06 15.95; H123 6.15 1.86 14.33; H124 5.35 2.92 15.48; H125 4.76 0.99 16.94; H126 5.78 -0.06 15.97; S127 1.45 0.32 15.70; H128 2.38 1.56 14.65; H129 1.68 1.02 16.82", "the path's end": "Si82 3.42 2.75 12.82; O98 3.32 -1.41 13.83; O105 3.31 2.19 14.33; H109 4.26 0.98 16.66; Ga112 3.01 -1.44 15.58; C114 3.81 -2.72 16.80; C120 6.23 1.56 15.94; C121 5.18 0.51 16.30; H122 7.15 1.08 15.60; H123 5.86 2.22 15.16; H124 6.47 2.17 16.81; H125 5.55 -0.18 17.07; H126 4.96 -0.08 15.39; S127 1.24 -0.12 15.89; H128 2.57 1.64 14.60; H129 1.34 -0.02 17.22"}, "run_times": ["search for the lowest product with the learned potential PET-MAD and D3(BJ), 2 runs (129 to 134 atoms): 545 to 920 s each on 16 vCPUs (AMD EPYC).", "first guesses at the step's saddles with the learned potential PET-MAD and D3(BJ), 2 runs (129 to 134 atoms): 428 to 637 s each on 16 vCPUs (AMD EPYC).", "relaxations with a learned potential, and not DFT, 3 runs (121 to 129 atoms): 34 to 57 s each on one shared H100.", "checks of the proposed structures with the learned potential PET-MAD and D3(BJ), 3 runs (129 to 134 atoms): 55 to 367 s each on 8 vCPUs (AMD EPYC).", "search for the step's paths with the learned potential PET-MAD and D3(BJ) (129 atoms): 5,011 s on 16 vCPUs (AMD EPYC).", "searches for saddles and their ends with a learned potential, and not DFT, 3 runs (129 atoms): 40 to 415 s each on one shared H100.", "single points of a molecule or a capped cluster in HSE06-D3(BJ), ωB97M-V, r²SCAN+rVV10, in a triple-zeta basis, in PySCF, 4 runs (3 to 26 atoms): 9 to 254 s each on 8 vCPUs (AMD EPYC).", "CCSD(T) of a molecule or a capped cluster in a triple-zeta basis, with MP2 in a quadruple-zeta one, in PySCF, 2 runs (21 to 26 atoms): 936 to 2,033 s each on 16 vCPUs (AMD EPYC).", "CCSD(T) of a molecule or a capped cluster in a triple-zeta basis, with MP2 in a quadruple-zeta one, in PySCF, 2 runs (3 to 8 atoms): 7 to 14 s each on 8 vCPUs (AMD EPYC).", "single points of a molecule or a capped cluster in HSE06-D3(BJ), ωB97M-V, r²SCAN+rVV10, in a triple-zeta basis, in PySCF, 3 runs (29 atoms): 153 to 246 s each on 16 vCPUs (AMD EPYC, Intel Xeon).", "CCSD(T) of a molecule or a capped cluster in a triple-zeta basis, with MP2 in a quadruple-zeta one, in PySCF, in which at least one calculation stopped for want of memory, 3 runs (29 atoms): 82 to 112 s each on 16 vCPUs (AMD EPYC).", "CCSD(T) of a molecule or a capped cluster in a triple-zeta basis, with MP2 in a quadruple-zeta one, in PySCF, 3 runs (29 atoms): 1,553 to 2,891 s each on 32 vCPUs (AMD EPYC, Intel Xeon)."]}